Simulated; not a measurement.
{"formula": "Ti2O3", "space_group": "R-3c", "property": "the elastic constants, and the bulk, shear and Young's moduli", "method": {"name": "small strains, starting from the crystal as relaxed in LAK", "program": "VASP 6.6.1", "run_in": "LAK", "as_run": ["VASP strained the relaxed crystal, in LAK."], "in_general": "The cell is strained slightly along each independent direction, its atoms are relaxed, and the elastic constants are read from the stresses, in the ground state's own method and magnetic order. The moduli are Hill's means for a dense polycrystal at 0 K. They say how a perfect crystal gives at first, and nothing of when it yields or breaks. Our DFT code, VASP or ABINIT gives the forces and stresses, and our own scripts fit the constants to them. Outside our DFT code they also relax the atoms, and they correct VASP's stress for its cutoff.", "caveats": ["The ground state's runs didn't search the filling of the open d or f shell, so a state of lower energy, perhaps with a gap, may have been missed."]}, "notes": ["VASP strained the relaxed crystal, in LAK."], "structure": {"cell": {"a": 5.162, "c": 13.794}, "sites": [["Ti", "12c", 0, 0, 0.1552], ["O", "18e", 0.3142, 0, 0.25]], "relaxed_in": "LAK", "starting_structure": "a measured one from the Crystallography Open Database"}, "values": {"bulk_modulus_in_GPa": 205, "shear_modulus_in_GPa": 87, "Young's_modulus_in_GPa": 229}, "notes_on_the_results": {"notes": ["Elastic constants in GPa (atoms relaxed under strains of about 2%, x along a and y in the plane of a and b, averaged over magnetic domains): C₁₁ = 330, C₁₂ = 131, C₁₃ = 166, C₃₃ = 266, C₄₄ = 97.5, C₁₄ = −3.8.", "A polycrystal, by Hill's mean: bulk modulus 205 GPa, shear modulus 87.3 GPa, Young's modulus 229 GPa, Poisson's ratio 0.31."]}, "run_times": {"this_calculation": ["The learned potential PET-OMat, finite-difference Hessian to precondition DFT's relaxation, 9 runs (20 atoms): 11 to 14 s each on 4 vCPUs (AMD EPYC), summing to 1.8 min.", "VASP, LAK relaxation in a fixed cell for the elastic constants, 9 runs (20 atoms, 770 k-points, spin-polarised): from 2.0 h (3 steps) to 7.4 h (7 steps) on 32 vCPUs (AMD EPYC), summing to 39 h.", "Together these used 1260 vCPU-hours."]}}